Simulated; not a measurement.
{"subject": "2H-WSe₂ with Cl on 1% of the Se sites (3.2×10²⁰ cm⁻³)", "series": ["Dopants on 1% of the Se sites of 2H-WSe₂ (3.2×10²⁰ cm⁻³)", "Cl on Se in 2H-WSe₂"], "host": {"name": "2H-WSe₂", "space_group": "P6_3/mmc", "conventional_vectors_ang": {"a": [3.3, 0.0, 0.0], "b": [-1.65, 2.858, 0.0], "c": [0.0, 0.0, 13.151]}, "about": "Its lattice was relaxed beforehand in our DFT code, with r²SCAN+rVV10. It's the bulk layered crystal, and not a monolayer. Where the cell has several layers, only one holds a dopant.", "conduction_edge_at": "0.54 of the way from Γ to K", "valence_edge_at": "Γ"}, "cell": {"about": "One neutral dopant in a periodic cell with the undoped lattice, so the dopants form an ordered array, all of them substitutional, with no pairs, clusters or compensating defects. It doesn't show whether so much can be dissolved, or how much of it would be active in a real sample. In particular, one neutral dopant can't form a negative DX centre by taking another's electron.", "formula": "W50Se99Cl", "nearest_dopants_apart_ang": 13.2, "vectors_ang": [[0.0, 0.0, 13.151], [16.5, 0.0, 0.0], [8.25, 14.29, 0.0]]}, "structure": {"method": "r²SCAN+rVV10 in VASP 6.6.1 (our patched build), on a k-mesh of 3×3×3, through Γ, with our own optimiser. PBEsol first relaxed 6 starts with no symmetry in a cell of 72 atoms: the dopant on its site, with its neighbours moved out or in, with a bond broken in either of two ways, and shaken. r²SCAN+rVV10 then relaxed the lowest few there, each with the symmetry that it nearly had, and the best once more with no symmetry and a bond stretched. The lowest, and up to three others that might be lower at this concentration, were then relaxed in this cell. A form with less symmetry is taken only if it's lower by about 0.03 eV. In r²SCAN+rVV10, a dopant whose valence differs from the replaced atom's began with a moment, and unless one is given lost it, or was lower without it. A hybrid's own relaxation, which wasn't run, might trap a carrier that this leaves free.", "site": "Se site, beside 3 W", "point_group": "3m", "keeps_the_site's_symmetry": true, "dopant's_move_ang": 0.08, "bonds_ang": ["W 2.494", "W 2.494", "W 2.494"], "the_replaced_atom's_bonds_ang": ["W 2.533", "W 2.533", "W 2.533"], "atoms_near_the_dopant_ang": ["Cl 0.000 0.000 0.000", "W -1.660 -0.959 1.595", "W 0.000 1.917 1.595", "W 1.660 -0.959 1.595", "Se 0.000 0.000 3.254", "Se 1.645 2.854 -0.091", "Se -1.649 -2.851 -0.091", "Se 3.294 -0.002 -0.091", "Se 1.649 -2.851 -0.091", "Se -3.294 -0.002 -0.091", "Se -1.645 2.854 -0.091", "Se -1.648 -0.951 -3.318", "Se 0.000 1.902 -3.318", "Se 1.648 -0.951 -3.318", "W 3.281 1.894 1.586", "W 0.000 -3.789 1.586", "W -3.281 1.894 1.586"]}, "lattice_strain": {"method": "r²SCAN+rVV10 in VASP 6.6.1 (our patched build): the doped cell's stress, less the undoped cell's and corrected for the plane waves' cutoff and the forces left on its atoms, over the host's stiffness. This is the strain that would free the cell, to first order, averaged over the dopant's orientations. It includes the free carriers' own effect. The bands below are at the undoped lattice, and the gap's further change is the undoped host's under this strain, in r²SCAN+rVV10.", "known_error": "Against measured lattices, for 17 dopants in Si, Ge, diamond, GaAs, GaSb and two oxides, the median error in the strain over the dopants' density was 0.25 Å³, or 9%, with every sign right, which passed our check. In those oxides, Nb's in SrTiO₃ was 1% too large, and Sn's in In₂O₃ 37% too small. It has no layered host.", "mean_linear_strain_percent": -0.088, "by_axis_percent": {"across c": -0.087, "along c": -0.089}, "linear_strain_over_the_dopants'_density_ang3": -2.72, "gap's_further_change_eV": -0.003}, "bands": {"method": "Each method is a self-consistent run in VASP 6.6.1 (our patched build) on the structure above, with a Gaussian smearing of 0.08 eV and no spin–orbit coupling. Our own script unfolds its orbitals by projecting them on the host's Bloch states. A doped cell's band edge is where most of the weight of the host's edge state has gone, so the dopant's own states may lie in the gap beyond it. Where the dopant splits degenerate states, an edge or valley is the mean of those that fold onto one k-point of the cell. Changes are from the same cell with no dopant, and an edge's own shift is against the mean potential at the cores of the host's atoms beyond the dopant's neighbours. A share on an atom is that of the weight within all the atoms' spheres. Carriers count as free where over half of their orbital (or 35%, if that gives a whole number of them) lies on the host's few states nearest the edge, or nearly all on its nearest dozen, and the edge itself holds some. Two filled orbitals that share one such state evenly count as one. The plane waves reach 330 eV, with the PAW files Cl_GW, Se_GW and W_sv. The undoped host's Fermi surface for that many carriers comes from fine k-meshes of its primitive cell, in the same method, at 0 K, and gives the rigid bands' values. The unfolded band's shift and slope at one pair of k-points then give the values with the dopant, and those with the same carriers in a uniform background in its place. Those points lie away from the array's Bragg planes, on HSE06's surface for the nearest of 0.5, 1, 2 or 3 carriers in the cell. An ordered array also slows an orbital just by mixing in the host's states that it folds nearby, as a random alloy wouldn't. So the slope is divided by that which the same mixture of up to 14 of the nearest would have in the rigid bands. The Fermi level and the edges keep the array's repulsion between those states, except among nearly level ones, whose mean is taken. The optical mass is ne²/ε₀ωp², with ωp unscreened, so a measured plasma edge lies lower by about √ε∞. It has no enhancement by phonons. None of these functionals has the carriers' dynamical screening, which narrows a real doped crystal's gap, and only the hybrid has part of their exchange. The array folds host states near the conduction edge onto each other, and the dopant's self-consistent potential mixes them. The scattering potential is the root-mean-square matrix element between those that first become nearly level, about 0.01 eV from the edge and 0.76 Å⁻¹ apart, times the cell's volume. Where a second band is nearly level at the same wavevector, the mean includes the element with it too, which may be zero by symmetry. In the Born approximation the rate of scattering between them goes as its square. It isn't a mobility, and says nothing of scattering between other states. It's left out where the dopant mixes them strongly with further levels.", "known_error": "The masses missed our check against measured plasma energies: for 10 pairs of host and dopant, HSE06's median error was 32%, and the meta-GGAs' 19 to 34%. In HSE06, Mo in In₂O₃ got no mass, and counts as a miss. P in Ge was within 1%, Sn in In₂O₃ about 10% too light, C in GaAs 45% too heavy, and Nb in SrTiO₃ 65% too light. Two labs' masses for Al in ZnO themselves differ by a factor of 1.8. The rise of the absorption edge, or of the Fermi level over the valence edge, missed our check: for 10 donors in oxides and GaN, HSE06's was always above the measured one, by a median of 0.24 eV, or 82%, and the meta-GGAs' by 0.23 to 0.29 eV. It had the right order in 39 of the 41 pairs of one lab's samples that differ by over 0.05 eV. The gap's narrowing by carriers missed our check: for Si in β-Ga₂O₃ and Zn in GaAs, HSE06 gave only about 12% of that inferred from measurements, and the meta-GGAs about 5%. In our tests on F in ZnO and Al in Si, a cutoff of 620 eV with finer grids moved the meta-GGAs' change of gap, Fermi level and mass by at most 1%. For Al in 54 atoms of Si, a finer k-mesh moved HSE06's by 3%, 1% and under 1%. The array's shape matters. For 147 dopants in two shapes of cell, scaled to one concentration, r²SCAN's change of gap differed by a median of 0.012 eV (28% of it), and for one in ten by over 0.04 eV, or more than its own size. Between two shapes of cell, for 120 donors and acceptors in r²SCAN, the dopant's effect on the Fermi level differed by a median of 0.006 eV (2% of its depth), and for one in ten by over 0.04 eV (9%). Its effect on the mass differed by under 4% of the mass for nine in ten. ", "r²SCAN, a meta-GGA": {"k_mesh": "3×3×3, through Γ", "spin": "It was started with a moment, and lost it.", "outcome": "Each dopant gives 1 free electron to the host's conduction band, or 3.2×10²⁰ cm⁻³.", "undoped_gap_eV": 1.136, "gap_change_eV": -0.026, "conduction_edge": {"shift_eV": -0.04, "weight_kept_percent": 94, "on_the_dopant_percent": 1.5}, "valence_edge": {"shift_eV": -0.014, "weight_kept_percent": 99, "on_the_dopant_percent": 0.1}, "next_valleys": [{"band": "conduction", "at": "0.25 of the way from K to H", "from_the_edge_when_undoped_eV": 0.255, "change_eV": 0.011}, {"band": "valence", "at": "K", "from_the_edge_when_undoped_eV": 0.225, "change_eV": -0.004}], "free_electrons": {"with_the_dopant": {"optical_mass_in_electron_masses": 0.642, "unscreened_plasma_energy_eV": 0.832}, "undoped_in_a_uniform_background": {"gap_change_eV": -0.001, "fermi_level_above_the_conduction_edge_eV": 0.1, "optical_mass_in_electron_masses": 0.542, "unscreened_plasma_energy_eV": 0.906}, "undoped_with_rigid_bands": {"fermi_level_above_the_conduction_edge_eV": 0.1, "optical_mass_in_electron_masses": 0.542, "optical_mass_by_axis": {"across c": 0.56, "along c": 0.509}, "unscreened_plasma_energy_eV": 0.906, "states_at_the_fermi_level_per_eV_cm3": 5.1e+21}, "rigid_bands'_change_with_spin_orbit_coupling": {"fermi_level's_depth_eV": -0.003, "optical_mass_percent": 3}}, "band_at_the_fermi_surface": {"slope_over_the_undoped_band's": 0.84, "with_only_the_seven_nearest_put_down_to_the_array": 0.8, "with_the_array's_own_slowing": 0.77, "weight_kept_percent": 76, "on_the_dopant_percent": 2.4, "mostly_in_its_shell": "p", "on_the_replaced_atom_when_undoped_percent": 0.3}, "scattering_potential_for_electrons_eV_ang3": 37.0, "notes": ["It's given no Fermi level with the dopant, since in such layered cells the sampled k-points often disagree with the cell's own k-mesh. Its mass rests on the same points, and so is uncertain.", "It may also have a state with a moment, as another method does. Their energies weren't compared."]}, "TASK, a meta-GGA made for band gaps": {"k_mesh": "3×3×3, through Γ", "spin": "It was started with a moment, and the array's moments are all parallel. An edge's level is the two spins' mean.", "outcome": "Each dopant gives 1 free electron to the host's conduction band, or 3.2×10²⁰ cm⁻³.", "undoped_gap_eV": 1.395, "gap_change_eV": -0.03, "conduction_edge": {"shift_eV": -0.045, "weight_kept_percent": 85, "on_the_dopant_percent": 1.7, "split_in_the_majority_spin_between": [{"shift_eV": -0.071, "weight_percent": 69}, {"shift_eV": 0.009, "weight_percent": 15}, {"shift_eV": 0.052, "weight_percent": 7}], "minority_spin_over_majority_eV": 0.023}, "valence_edge": {"shift_eV": -0.015, "weight_kept_percent": 99, "on_the_dopant_percent": 0.1, "minority_spin_over_majority_eV": 0.007}, "next_valleys": [{"band": "conduction", "at": "0.25 of the way from K to H", "from_the_edge_when_undoped_eV": 0.186, "change_eV": -0.005}, {"band": "valence", "at": "K", "from_the_edge_when_undoped_eV": 0.222, "change_eV": -0.005}], "free_electrons": {"undoped_in_a_uniform_background": {"gap_change_eV": -0.003, "fermi_level_above_the_conduction_edge_eV": 0.094, "optical_mass_in_electron_masses": 0.571, "unscreened_plasma_energy_eV": 0.883}, "undoped_with_rigid_bands": {"fermi_level_above_the_conduction_edge_eV": 0.094, "optical_mass_in_electron_masses": 0.57, "optical_mass_by_axis": {"across c": 0.573, "along c": 0.566}, "unscreened_plasma_energy_eV": 0.883}}, "notes": ["We couldn't follow the unfolded band at the sampled k-points, where the dopant mixes strongly with it or another band crosses it, so it's given no Fermi level or mass."]}, "LAK, a meta-GGA made for gaps and bonding": {"k_mesh": "3×3×3, through Γ", "spin": "It was started with a moment, and lost it.", "outcome": "Each dopant gives 1 free electron to the host's conduction band, or 3.2×10²⁰ cm⁻³.", "undoped_gap_eV": 1.201, "gap_change_eV": -0.027, "conduction_edge": {"shift_eV": -0.043, "weight_kept_percent": 93, "on_the_dopant_percent": 1.4}, "valence_edge": {"shift_eV": -0.015, "weight_kept_percent": 99, "on_the_dopant_percent": 0.1}, "next_valleys": [{"band": "conduction", "at": "0.25 of the way from K to H", "from_the_edge_when_undoped_eV": 0.26, "change_eV": 0.01}, {"band": "valence", "at": "K", "from_the_edge_when_undoped_eV": 0.223, "change_eV": -0.004}], "free_electrons": {"with_the_dopant": {"optical_mass_in_electron_masses": 0.645, "unscreened_plasma_energy_eV": 0.83}, "undoped_in_a_uniform_background": {"gap_change_eV": 0.0, "fermi_level_above_the_conduction_edge_eV": 0.1, "optical_mass_in_electron_masses": 0.541, "unscreened_plasma_energy_eV": 0.907}, "undoped_with_rigid_bands": {"fermi_level_above_the_conduction_edge_eV": 0.101, "optical_mass_in_electron_masses": 0.54, "optical_mass_by_axis": {"across c": 0.559, "along c": 0.506}, "unscreened_plasma_energy_eV": 0.907, "states_at_the_fermi_level_per_eV_cm3": 5e+21}}, "band_at_the_fermi_surface": {"slope_over_the_undoped_band's": 0.84, "with_only_the_seven_nearest_put_down_to_the_array": 0.79, "with_the_array's_own_slowing": 0.76, "weight_kept_percent": 75, "on_the_dopant_percent": 2.4, "mostly_in_its_shell": "p", "on_the_replaced_atom_when_undoped_percent": 0.4}, "scattering_potential_for_electrons_eV_ang3": 37.0, "notes": ["It's given no Fermi level with the dopant, since in such layered cells the sampled k-points often disagree with the cell's own k-mesh. Its mass rests on the same points, and so is uncertain.", "It may also have a state with a moment, as another method does. Their energies weren't compared."]}, "no_result": {"HSE06": "It wasn't run in this cell."}}, "run_times": ["PBEsol relaxation of a doped cell in VASP, 6 runs (72 atoms): 397 to 1,282 s each on 8 vCPUs (AMD EPYC, Intel Xeon).", "r²SCAN+rVV10 relaxation of a doped cell in VASP, 5 runs (72 to 150 atoms): 1,339 to 9,904 s each on 32 vCPUs (AMD EPYC, Intel Xeon).", "r²SCAN bands of the doped cell in VASP, 2 runs (150 atoms): 2,683 to 4,128 s each on 32 vCPUs (AMD EPYC, Intel Xeon).", "r²SCAN bands of the undoped cell in VASP (150 atoms): 2,673 s on 32 vCPUs (Intel Xeon).", "r²SCAN bands of the undoped cell with carriers in a uniform background in VASP (150 atoms): 2,368 s on 32 vCPUs (AMD EPYC).", "TASK bands of the doped cell in VASP (150 atoms): 5,415 s on 32 vCPUs (AMD EPYC).", "TASK bands of the undoped cell in VASP (150 atoms): 2,021 s on 32 vCPUs (Intel Xeon).", "TASK bands of the undoped cell with carriers in a uniform background in VASP (150 atoms): 3,494 s on 32 vCPUs (Intel Xeon).", "LAK bands of the doped cell in VASP (150 atoms): 5,230 s on 32 vCPUs (Intel Xeon).", "LAK bands of the undoped cell in VASP (150 atoms): 2,473 s on 32 vCPUs (AMD EPYC).", "LAK bands of the undoped cell with carriers in a uniform background in VASP (150 atoms): 2,298 s on 32 vCPUs (Intel Xeon).", "r²SCAN+rVV10 stress of the doped cell in VASP (150 atoms): 7,139 s on 32 vCPUs (AMD EPYC).", "r²SCAN+rVV10 stress of the undoped cell in VASP (150 atoms): 2,980 s on 32 vCPUs (AMD EPYC)."]}